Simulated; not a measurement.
{"reaction": "Be(NEtMe)2 → BeH(NEtMe) + MeN=CHMe", "what": "β-Hydride elimination from NEtMe in bis(ethylmethylamido)beryllium, in the gas", "ligands": {"NEtMe": "ethylmethylamido"}, "about": "Each species is calculated as one uncharged molecule in vacuum, in its lowest form found, whatever its form in a real solid, liquid or vapour. Molecules are chosen to fill series, and some have never been made.", "series": ["β-Hydride elimination from NEtMe in M(NEtMe)2, in the gas", "β-Hydride elimination from X in BeX2, in the gas"], "method": {"program": "The DFT code, in Gaussian basis sets, with all electrons and scalar relativity (X2C).", "structures": "Shapes, conformers and spins were searched with the learned potential OrbMol-v2. The lowest few of each spin were then relaxed in PBE0-D3(BJ), which also gave the harmonic vibrations. That used x2c-TZVPPall on C and H, and the energies' basis on other atoms.", "energies": "Single points on those structures, each with a search for lower electronic states, in x2c-TZVPPall (quadruple zeta from K on) with added diffuse functions, and with no counterpoise correction. Open shells are unrestricted, and so is a singlet where that lowers it. Each species has the spin that is lowest in ωB97M-V, which is the main method. ωB97M(2) is a double hybrid.", "CCSD(T)": "On restricted Hartree–Fock orbitals, in x2c-TZVPPall, plus MP2's change on going to x2c-QZVPPall with added diffuse functions. Hf to Hg instead have cc-pwCVTZ-PP and cc-pwCVQZ-PP, with core potentials. The valence is correlated, with any shells just under it, and the rest is frozen. It isn't extrapolated to a complete basis.", "thermal_terms": "An ideal gas at 1 bar, of rigid rotors with PBE0-D3(BJ)'s unscaled harmonic vibrations. The entropy of modes under about 100 cm⁻¹ is damped by Grimme's formula. Only one conformer counts, so entropies and free energies of floppy molecules are rough. All the methods share these terms, and the spin–orbit shift.", "charges_and_bond_orders": "Intrinsic charges and spin populations come from the DFT code's own form of intrinsic atomic orbitals, and bond orders are Wiberg–Mayer indices in similar orbitals.", "spin_orbit_coupling": "Only degenerate radicals' first-order lowering is counted, from their PBE0 orbitals, or for a free atom from the DFT code's built-in PBE atom."}, "check_against_measurements": "This kind of step is unchecked, as the check had no such case. On 16 measured enthalpies of reductive elimination (of H2, CH4, SiH4 or a halogen, mostly from groups 13 and 14), ωB97M-V is off by a mean of 11 kJ/mol (3.7%), and passes the marks that were set beforehand.", "check_of_the_search": "Of 139 random reactions that were searched again, with 2.5 times the effort and other random starts, 0 of 263 species and 2 of 32 saddles came out over 4 kJ/mol lower. The largest fall in a barrier was 41 kJ/mol (13%). The reaction enthalpies moved by a mean of 0.1 kJ/mol (0.04%). That leaves out 1 whose repeat hadn't ended.", "products_less_reactants": {"enthalpy_at_298_K_kJ_per_mol": {"ωB97M-V": 169.7, "PBE0-D3(BJ)": 180.4, "r²SCAN-D4": 173.0, "ωB97M(2)": 169.5, "CCSD(T)": 171.1}, "agreement": "The 5 values agree on its sign. They span 11 kJ/mol, or 6% of ωB97M-V's.", "its_parts_kJ_per_mol": {"ωB97M-V electronic energy": 189.4, "spin–orbit shift": 0.0, "PBE0-D3(BJ) zero-point energy": -21.1, "heating to 298 K": 1.4}, "PBE0-D3(BJ)_entropy_at_298_K_J_per_mol_K": 175, "ωB97M-V_Gibbs_energy_at_1_bar_kJ_per_mol": {"298 K": 117, "500 K": 79, "700 K": 40}, "D3(BJ)_dispersion's_part_of_PBE0's_value_kJ_per_mol": 12.4}, "barrier": {"path": "One step, in the reactant's spin, in which a hydrogen moves from the ligand's β carbon to the centre, through a four-membered ring. No other mechanism was searched, and one may be faster.", "search": "It's the lowest found in 32 tries with the learned potential OrbMol-v2, refined in PBE0-D3(BJ). It was followed downhill to both sides in PBE0-D3(BJ) too.", "check_against_measurements": "This reaction counts as unchecked, as the check had too few cases like it. A check on 9 measured activation energies (of β-hydride elimination from alkyls of B, Al and Ga, and of the decay of SiH4, Si2H6 and GeH4) missed its marks, as only 5 gave a saddle in PBE0. With ωB97M-V added for such saddles, 9 of the same cases give one, and ωB97M-V is off by a mean of 10 kJ/mol (6.3%), and most on Si2H6, whose saddle lies under its products. Its changes between like molecules are 83% off, and too few are clear for a verdict.", "notes": ["In enthalpy the saddle lies below the separate products, so parting those takes more than this barrier."], "from_the_separate_reactants_to_the_saddle_without_tunnelling": {"enthalpy_at_298_K_kJ_per_mol": {"ωB97M-V": 156.4, "PBE0-D3(BJ)": 155.5, "r²SCAN-D4": 143.8, "ωB97M(2)": 158.9, "CCSD(T)": 159.1}, "agreement": "The 5 values agree on its sign. They span 15 kJ/mol, or 10% of ωB97M-V's.", "its_parts_kJ_per_mol": {"ωB97M-V electronic energy": 172.1, "spin–orbit shift": 0.0, "PBE0-D3(BJ) zero-point energy": -14.4, "heating to 298 K": -1.3}, "PBE0-D3(BJ)_entropy_at_298_K_J_per_mol_K": -5, "ωB97M-V_Gibbs_energy_at_1_bar_kJ_per_mol": {"298 K": 158, "500 K": 158, "700 K": 159}, "D3(BJ)_dispersion's_part_of_PBE0's_value_kJ_per_mol": -2.4}, "saddle_in_PBE0-D3(BJ)": {"imaginary_wavenumber_cm⁻¹": 181, "breaking": [{"bond": "C–H", "length_Å": 2.029, "order": 0.18}, {"bond": "Be–N", "length_Å": 1.771, "order": 0.16}], "forming": [{"bond": "Be–H", "length_Å": 1.405, "order": 0.35}], "moving_hydrogen's_intrinsic_charge_e": -0.54, "centre's_intrinsic_charge_e": 1.51, "atoms_Å": "Be 0.000 0.000 0.000; C -1.782 2.282 -0.659; C -0.573 2.078 -1.544; N 0.231 0.938 -1.185; C 1.347 0.794 -2.083; H -2.442 1.413 -0.687; H -1.489 2.437 0.381; H -2.351 3.154 -0.989; H 0.044 2.992 -1.525; H -0.909 1.978 -2.590; H 1.926 -0.097 -1.839; H 2.022 1.664 -2.049; H 1.016 0.697 -3.128; C -0.648 -2.648 0.635; C 0.309 -1.643 1.175; N 1.265 -1.160 0.437; C 2.294 -0.407 1.141; H -0.719 -2.580 -0.450; H -1.632 -2.535 1.084; H -0.261 -3.641 0.890; H -0.976 -0.082 1.007; H 0.327 -1.529 2.264; H 2.949 -1.086 1.693; H 2.896 0.142 0.419; H 1.868 0.314 1.851"}}, "rates": {"method": "Transition-state theory for this one path, with no tunnelling or recrossing. It's capped where the step or its reverse would outrun the collisions of hard spheres 5 Å across. It's the forward rate alone, in the high-pressure limit, so a small molecule at a reactor's pressure can be far slower, and a surface far faster. The rates aren't checked against measurements, and an error of 10 kJ/mol changes one 8-fold at 300 °C. The methods share their entropies, whose error can be tenfold too, and isn't in the spread.", "200 °C": {"log10_of_the_rate_per_s": {"ωB97M-V": -4.5, "PBE0-D3(BJ)": -4.4, "r²SCAN-D4": -3.1, "ωB97M(2)": -4.8, "CCSD(T)": -4.8}, "spread_across_methods_in_powers_of_ten": 1.7, "in_ωB97M-V": {"set_by": "the saddle", "ΔH_kJ_per_mol": 156, "log10_of_the_prefactor_of_exp(−ΔH/RT)_per_s": 12.8}}, "300 °C": {"log10_of_the_rate_per_s": {"ωB97M-V": -1.4, "PBE0-D3(BJ)": -1.3, "r²SCAN-D4": -0.2, "ωB97M(2)": -1.6, "CCSD(T)": -1.6}, "spread_across_methods_in_powers_of_ten": 1.4, "in_ωB97M-V": {"set_by": "the saddle", "ΔH_kJ_per_mol": 156, "log10_of_the_prefactor_of_exp(−ΔH/RT)_per_s": 12.9}}, "400 °C": {"log10_of_the_rate_per_s": {"ωB97M-V": 0.8, "PBE0-D3(BJ)": 0.9, "r²SCAN-D4": 1.8, "ωB97M(2)": 0.6, "CCSD(T)": 0.6}, "spread_across_methods_in_powers_of_ten": 1.2, "in_ωB97M-V": {"set_by": "the saddle", "ΔH_kJ_per_mol": 156, "log10_of_the_prefactor_of_exp(−ΔH/RT)_per_s": 13.0}}}, "species": [{"species": "Be(NEtMe)2", "name": "bis(ethylmethylamido)beryllium", "formula": "C6H16BeN2", "spin": "singlet", "starts_relaxed": {"by the learned potential": 32, "by DFT, until clearly higher": 3}, "in_PBE0-D3(BJ)": {"bonds_to_the_centre": [{"ligand": "NEtMe", "count": 2, "distances_Å": {"Be–N": 1.511}, "bond_order": 0.51, "relaxed_force_constant_N_per_m": 427, "ligand's_intrinsic_charge_e": -0.78}], "angles_degrees": {"N–Be–N": [177]}, "centre's_charge_e": {"intrinsic": 1.55, "Bader": 1.69}, "dipole_moment_D": 0.24, "highest_filled_level_eV": -6.0, "orbital_gap_eV": 5.79, "zero_point_energy_kJ_per_mol": 584.9, "entropy_at_298_K_J_per_mol_K": 451, "strongest_harmonic_infrared_bands_[cm⁻¹,km/mol]": [[1485, 149], [1562, 282], [2955, 165], [2970, 409], [3100, 118]], "atoms_Å": "Be 0.000 0.000 0.000; C 1.696 -0.398 -2.266; C 0.591 0.617 -2.462; N -0.220 0.769 -1.282; C -1.281 1.727 -1.459; H 2.358 -0.103 -1.447; H 1.286 -1.384 -2.030; H 2.303 -0.497 -3.167; H -0.036 0.313 -3.316; H 1.031 1.586 -2.747; H -1.878 1.820 -0.549; H -1.961 1.440 -2.274; H -0.892 2.727 -1.702; C -1.260 -2.507 0.553; C -0.387 -1.968 1.665; N 0.212 -0.705 1.320; C 1.051 -0.184 2.369; H -2.071 -1.812 0.319; H -1.708 -3.462 0.832; H -0.678 -2.666 -0.360; H -0.987 -1.865 2.583; H 0.397 -2.705 1.903; H 1.879 -0.867 2.607; H 1.488 0.775 2.079; H 0.489 -0.023 3.300"}}, {"species": "BeH(NEtMe)", "name": "(ethylmethylamido)hydridoberyllium", "formula": "C3H9BeN", "spin": "singlet", "starts_relaxed": {"by the learned potential": 32, "by DFT, until clearly higher": 1}, "in_PBE0-D3(BJ)": {"bonds_to_the_centre": [{"ligand": "H", "count": 1, "distances_Å": {"Be–H": 1.337}, "bond_order": 0.64, "relaxed_force_constant_N_per_m": 239, "ligand's_intrinsic_charge_e": -0.56}, {"ligand": "NEtMe", "count": 1, "distances_Å": {"Be–N": 1.501}, "bond_order": 0.46, "relaxed_force_constant_N_per_m": 444, "ligand's_intrinsic_charge_e": -0.81}], "angles_degrees": {"H–Be–N": [178]}, "centre's_charge_e": {"intrinsic": 1.36, "Bader": 1.66}, "dipole_moment_D": 1.52, "highest_filled_level_eV": -6.36, "orbital_gap_eV": 6.13, "zero_point_energy_kJ_per_mol": 311.0, "entropy_at_298_K_J_per_mol_K": 332, "strongest_harmonic_infrared_bands_[cm⁻¹,km/mol]": [[567, 297], [1207, 96], [1333, 83], [2142, 222], [2982, 160]], "atoms_Å": "Be 0.000 0.000 0.000; H 1.283 -0.215 0.306; C -1.835 -2.109 -0.501; C -2.419 -0.716 -0.608; N -1.431 0.300 -0.342; C -1.959 1.638 -0.436; H -1.440 -2.294 0.503; H -1.024 -2.251 -1.221; H -2.591 -2.870 -0.702; H -3.260 -0.616 0.095; H -2.846 -0.573 -1.612; H -2.359 1.846 -1.438; H -2.775 1.803 0.281; H -1.186 2.381 -0.230"}}, {"species": "MeN=CHMe", "name": "N-methylethanimine", "formula": "C3H7N", "smiles": "CC=NC", "spin": "singlet"}], "run_times": ["search over shapes, conformers and spins, with the learned potential OrbMol-v2, 3 runs (11 to 25 atoms): 27 to 150 s each on 4 vCPUs (AMD EPYC).", "PBE0-D3(BJ) relaxations and vibrations, in the DFT code (25 atoms): 242 s on 8 vCPUs (AMD EPYC).", "single points in four functionals, with PBE0's charges and bond orders, in the DFT code, 2 runs (25 atoms): 127 to 129 s each on 8 vCPUs (AMD EPYC).", "PBE0-D3(BJ) relaxations and vibrations, in the DFT code, 2 runs (11 to 14 atoms): 15 to 80 s each on 4 vCPUs (AMD EPYC).", "single points in four functionals, with PBE0's charges and bond orders, in the DFT code, 2 runs (11 to 14 atoms): 34 to 68 s each on 4 vCPUs (AMD EPYC).", "CCSD(T) in a triple-zeta basis, and MP2 in a quadruple-zeta one, in the DFT code, 2 runs (25 atoms): 385 to 453 s each on 32 vCPUs (AMD EPYC).", "CCSD(T) in a triple-zeta basis, and MP2 in a quadruple-zeta one, in the DFT code (14 atoms): 46 s on 16 vCPUs (AMD EPYC).", "CCSD(T) in a triple-zeta basis, and MP2 in a quadruple-zeta one, in the DFT code (11 atoms): 12 s on 8 vCPUs (AMD EPYC).", "search for the saddle point, with the learned potential OrbMol-v2 (25 atoms): 702 s on 4 vCPUs (AMD EPYC).", "PBE0-D3(BJ) saddle search and vibrations, in the DFT code (25 atoms): 463 s on 8 vCPUs (AMD EPYC)."]}